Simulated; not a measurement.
{"formula": "SrEuF4", "space_group": "P4/mmm", "property": "band gap", "method": {"name": "HSE06, without phonons or spin–orbit coupling", "program": "our DFT code", "known_error": "In our tests on three rock-salt chalcogenides of divalent europium, HSE06's gap was 1 to 1.5 eV narrower than the measured one, and we have no test on its other compounds."}, "notes": ["The least direct gap is taken within one spin.", "With divalent europium this gap depends on the code: VASP's is usually about 0.3 eV narrower than our DFT code's.", "HSE06 with spin–orbit coupling isn't set up here for magnets.", "The remaining notes are on the crystal's structure and ground state.", "r²SCAN can make the volume of a compound of divalent Eu 5% too small.", "r²SCAN puts europium's filled 4f states too high, so the real gap may be much wider than r²SCAN's.", "r²SCAN can choose the wrong magnetic order, or give one to a crystal that really has none."], "caution": "The crystal's structure or ground state is in some doubt; see the notes after the results.", "values": {"band_gap_eV": 2.59, "gap_type": "indirect", "valence_top_at": "M", "conduction_bottom_at": "Γ", "least_direct_gap_eV": 2.65, "least_direct_gap_at": "Γ", "band_gap_with_spin_orbit_eV": null}, "structure": {"cell": {"a": 4.1, "c": 5.802}, "sites": [["Sr", "1a", 0, 0, 0], ["Eu", "1d", 0.5, 0.5, 0.5], ["F", "4i", 0, 0.5, 0.249]], "relaxed_in": "r²SCAN", "starting_structure": "a calculated one, made by putting other elements into a structure from the Materials Project or the Crystallography Open Database and relaxing it with the learned potential PET-OMat"}, "ground_state": {"method": "r²SCAN", "program": "our DFT code", "energy_above_hull_meV_per_atom": 1, "band_gap_eV": 0.27, "magnetic_order": "ferromagnetic", "kind_of_order_is_decided_in_this_method": false}, "notes_on_the_results": {"notes": ["Both edges belong to the majority spin.", "The remaining notes are on the crystal's structure and ground state.", "The magnetic order is undecided, since the lowest states are too close to rank with confidence.", "The gap depends on the order: in r²SCAN and on the same k-points, another state, with opposed spins and no net moment, has a gap that is 0.12 eV wider."]}, "run_times": {"this_property": ["Our DFT code, HSE06 single point (6 atoms, 64 k-points, spin-polarised): 9 s on 16 vCPUs (Intel Xeon)."]}}